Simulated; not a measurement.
{"formula": "Ti6AuAs2", "space_group": "P-62m", "property": "optical response and colour of a metal", "method": {"name": "r²SCAN", "program": "dft", "known_error": "In our tests on 21 metals, its reflectance near 633 nm missed the measured one by 4 percentage points in the median, but by 19 to 28 in copper, TiN and AuAl₂, and in an earlier test by 38 in VN."}, "notes": ["The spectrum is that of independent particles, without local fields or spin–orbit coupling. The free electrons' damping isn't calculated, but taken as 0.1 eV. The transitions between bands are smeared by 0.1 eV, and their lifetimes, which would smooth peaks and dips, are left out.", "A reflectance is a flat surface's at normal incidence, and the colour is that of its mirror reflection in daylight. They and ε are means over polarisations. The film is free-standing and has that mean ε, and the sunlight is AM1.5G. The sphere is far smaller than the wavelength, and a value for a range is a mean over photon energy.", "The lowest plasmon is taken as the first energy at which ε₁ rises through zero with an ε₂ under 2, or under 5 if that zero is sharp. The strongest peak of energy loss can lie far higher. Over 8 eV ε₁ often grazes zero, so the plasmon can be many eV wide, and another zero could have counted. Its energy hasn't been tested against measurement."], "values": {"unscreened_plasma_energy_of_free_electrons_eV": 2.9, "least_unscreened_plasma_energy_over_polarisations_eV": 1.84, "polarisation_of_plasmon_and_onset": "along c", "lowest_plasmon_eV": 17.67, "interband_onset_eV": null, "reflectance_percent": {"450 nm": 51, "550 nm": 52, "633 nm": 59, "650 nm": 60}, "permittivity_at_633_nm": {"ε1": -3.2, "ε2": 22}, "interband_ε2": {"0.5 eV": 55, "0.75 eV": 39, "1 eV": 36, "1.25 eV": 40, "1.5 eV": 34, "2 eV": 21, "3 eV": 17, "5 eV": 7.0}, "plasmonic_quality_−ε1/ε2_at_633_nm": 0.15, "colour_CIELAB": {"L*": 78, "a*": 4, "b*": 2, "C*": 4}, "sunlight_absorbed_by_an_opaque_piece_percent": 42, "daylight_through_a_10_nm_film_percent": 24, "width_of_hyperbolic_range_eV": 0.0, "absorption_of_a_small_sphere_in_water_um2_per_um3": {"400 to 700 nm": 14, "700 to 1350 nm": 3.8}, "mean_interband_ε2_from_800_to_2500_nm": 39}, "structure": {"cell": {"a": 7.025, "c": 3.484}, "sites": [["Ti", "3f", 0.4143, 0, 0], ["Ti", "3g", 0.7321, 0, 0.5], ["Au", "1a", 0, 0, 0], ["As", "2d", "1/3", "2/3", 0.5]], "relaxed_in": "r²SCAN", "starting_structure": "a guess, made by putting other elements into a structure that a learned potential had relaxed, and scaling its cell"}, "ground_state": {"method": "r²SCAN", "program": "dft", "energy_above_hull_meV_per_atom": 74, "magnetic_order": "none"}, "notes_on_the_results": {"notes": ["The free electrons' plasma energy is 2.90 eV (1.8 across c and 4.3 along c). The plasmon is given for light polarised along c, where the crystal conducts best. That polarisation's ε₁ first rises through zero at 0.87 eV, but with an ε₂ of 37 that is too damped to count as a plasmon. The lowest zero that is sharp, or has little loss, is the plasmon at 17.67 eV.", "Up to 8 eV, the mean ε₂ of the transitions between bands has a local peak of 8.4 at 6.3 eV. For light polarised along c, the ε₂ of the transitions between bands is already over 1 at 0.3 eV, the lowest energy that is looked at, so no onset is given. A clear window, in which it stays under 1 just above the plasmon, is looked for only where the plasmon lies under 5 eV.", "At 633 nm, depending on the polarisation, it reflects 57% across c and 62% along c, a contrast of 4 points by the unrounded values.", "The absorption of a small sphere of it in water has no strong, clear peak between 0.5 and 5 eV, but rises to 63 μm² per μm³ by 5 eV. The sphere's plasmon needs ε₁ near −3.5 and a small ε₂.", "From 0.3 eV, the lowest energy that is looked at, to 0.87 eV, ε₁ is negative for one polarisation and positive for another, and that is the widest of several such stretches. But to count as hyperbolic it has to be larger in size than ε₂ in both, and no such range is 0.05 eV wide. Within that stretch it comes nearest at 0.71 eV, where ε is 18 + 44i across c and −17 + 39i along c."]}, "run_times": {"this_property": ["r²SCAN single point with independent-particle optics (9 atoms, 468 k-points, 137 bands, k·p interpolation between the k-points): 81 s on 4 vCPUs (AMD EPYC)."]}}